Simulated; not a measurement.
{"material": "amorphous Lu₀.₇Hf₀.₃O₁.₆₅ on Si", "family": "amorphous insulators on silicon, germanium and other cubic channels", "design": {"channel": "Si", "host": "Lu", "guest": "Hf", "share": 0.3, "nitrogen": 0}, "what": "one periodic stack of amorphous Lu₀.₇Hf₀.₃O₁.₆₅ and Si(001), with two interfaces", "formula": "Hf12Lu28O82Si88", "method": "A stack is periodic, with two abrupt interfaces on Si(001), and has no native oxide, interlayer, hydrogen or fixed charge. The insulator has just enough extra anions to take the electrons of the faces' cut bonds. The insulator was melted and quenched between the faces by the learned potential PET-MAD, with every mass set to 25 u, under restraints that keep the channel whole, its back bonds free of anions, the anions apart and the film unpolarised. Then r²SCAN relaxed it for up to about eight steps at one k-point, with the channel's inner planes held, and lined up the two sides by the potentials at their atoms. The insulator's edges are medians over 6 cells of the glass alone, which PET-MAD quenched and r²SCAN relaxed. They are from PBE0 with 1/ε∞ of exact exchange, in one snapshot of PET-MAD's zero-point and 300 K vibrations. The channel's edges are HSE06's at r²SCAN's lattice, with the valence edge raised as spin–orbit coupling raises r²SCAN's. The code is our DFT code, but for the channel's lattice and spin–orbit shift and the glass's ε∞, which are VASP's.", "check_against_measurements": {"summary": "This method failed its check, against internal photoemission from one group on 12 channels and photoemission from seven groups on silicon. Between channels, a change in the insulator's conduction edge over the channel's valence edge was 0.68 eV off (root mean square), where 0.5 was allowed and predicting no change gives 0.70. A change of insulator was 0.69 eV off for electrons, against 0.64, and 0.87 for holes, against 0.92. Without silica, both were about twice as far off as predicting no change. Against internal photoemission, the conduction edges of insulators other than silica lay 0.5 eV too low on silicon, on average, and 0.5 eV too high on germanium. Barriers for holes were 0.7 eV too high on average, and Al₂O₃'s and HfO₂'s on silicon 0.9 to 2.3 eV too high. Nine of the alloy channels weren't compared, SiGe among them. The channel's gap, which the barrier for electrons subtracts, is unchecked, as are the density, the permittivity and the bonds.", "properties": {}}, "caveats": ["The potential feels no long-range field, and it sets where the ions near the interface end up, and so the interface's dipole. Melting eight pairs again in r²SCAN moved their mean barriers by up to 0.7 eV, and the standard errors leave that out.", "A stack has a gap if r²SCAN gives it over 0.3 eV at its one k-point. The others are averaged in, and the mean is unsound if they are the majority.", "By our own rule, a cell is partly crystallised if its cations' strongest Bragg peak is over half a perfect crystal's. Glassy ones have 0.15 to 0.4 of it, and some lie between.", "The hybrid's gaps of these glasses can miss those of real films by about 2 eV either way. Silica's is 9.9 eV against a measured 8.9 (Afanas'ev and Stesmans, 2000)."], "against_photoemission": "This very pair wasn't compared. In the check's Lu₂O₃ on Si, the insulator's conduction edge over the channel's valence edge is 0.32 eV below one group's measured value, and the barrier for holes is 0.57 eV above what follows from that group's gap of the insulator. This design may miss by another amount.", "this_stack": {"electron_barrier_ev": 1.543, "hole_barrier_ev": 3.129, "r2scan_gap_at_one_k_point_ev": 1.134}, "mean_of_all_stacks": {"electron_barrier_ev": 1.542, "hole_barrier_ev": 3.132, "percent_with_a_gap": 100.0}, "partly_crystallised": false, "strongest_bragg_peak_of_the_cations": 0.296, "mean_atom_of_the_channel_faces": {"bonds_to_insulator_anions": 2.0, "bonds_to_insulator_cations": 0.0, "bonds_along_the_face": 0.0, "share_with_under_four_bonds": 0.0}, "largest_force_left_ev_angstrom": 0.308, "quench_ps": 13.8, "structure_from_learned_potential": {"lattice_angstrom": [[10.88, 0.0, 0.0], [0.0, 10.88, 0.0], [0.0, 0.0, 30.151]], "sites_fractional": [["Si", 0.0079, 0.0218, 0.4552], ["Si", 0.2253, 0.2227, 0.4543], ["Si", 0.9676, 0.492, 0.4537], ["Si", 0.2797, 0.783, 0.4516], ["Si", 0.5004, 0.9757, 0.4553], ["Si", 0.7663, 0.2775, 0.4532], ["Si", 0.5131, 0.5227, 0.45], ["Si", 0.7265, 0.7198, 0.4483], ["Si", 0.1221, 0.3781, 0.4121], ["Si", 0.3804, 0.1226, 0.4112], ["Si", 0.1234, 0.8809, 0.4094], ["Si", 0.3758, 0.6339, 0.4056], ["Si", 0.6216, 0.377, 0.407], ["Si", 0.8754, 0.1338, 0.4078], ["Si", 0.6282, 0.8723, 0.4053], ["Si", 0.8712, 0.6216, 0.4029], ["Si", 0.0025, 0.2547, 0.3621], ["Si", 0.2515, 0.0022, 0.3628], ["Si", 0.0023, 0.7527, 0.3623], ["Si", 0.2489, 0.5005, 0.3637], ["Si", 0.4984, 0.2485, 0.3629], ["Si", 0.7535, 0.0029, 0.3623], ["Si", 0.5013, 0.752, 0.3595], ["Si", 0.7462, 0.4966, 0.3595], ["Si", 0.125, 0.125, 0.3157], ["Si", 0.375, 0.375, 0.3157], ["Si", 0.125, 0.625, 0.3157], ["Si", 0.375, 0.875, 0.3157], ["Si", 0.625, 0.125, 0.3157], ["Si", 0.875, 0.375, 0.3157], ["Si", 0.625, 0.625, 0.3157], ["Si", 0.875, 0.875, 0.3157], ["Si", 0.0, 0.0, 0.2706], ["Si", 0.25, 0.25, 0.2706], ["Si", 0.0, 0.5, 0.2706], ["Si", 0.25, 0.75, 0.2706], ["Si", 0.5, 0.0, 0.2706], ["Si", 0.75, 0.25, 0.2706], ["Si", 0.5, 0.5, 0.2706], ["Si", 0.75, 0.75, 0.2706], ["Si", 0.125, 0.375, 0.2255], ["Si", 0.375, 0.125, 0.2255], ["Si", 0.125, 0.875, 0.2255], ["Si", 0.375, 0.625, 0.2255], ["Si", 0.625, 0.375, 0.2255], ["Si", 0.875, 0.125, 0.2255], ["Si", 0.625, 0.875, 0.2255], ["Si", 0.875, 0.625, 0.2255], ["Si", 0.0, 0.25, 0.1804], ["Si", 0.25, 0.0, 0.1804], ["Si", 0.0, 0.75, 0.1804], ["Si", 0.25, 0.5, 0.1804], ["Si", 0.5, 0.25, 0.1804], ["Si", 0.75, 0.0, 0.1804], ["Si", 0.5, 0.75, 0.1804], ["Si", 0.75, 0.5, 0.1804], ["Si", 0.125, 0.125, 0.1353], ["Si", 0.375, 0.375, 0.1353], ["Si", 0.125, 0.625, 0.1353], ["Si", 0.375, 0.875, 0.1353], ["Si", 0.625, 0.125, 0.1353], ["Si", 0.875, 0.375, 0.1353], ["Si", 0.625, 0.625, 0.1353], ["Si", 0.875, 0.875, 0.1353], ["Si", 0.0, 0.004, 0.0883], ["Si", 0.2535, 0.2465, 0.0906], ["Si", 0.0023, 0.4976, 0.0888], ["Si", 0.2464, 0.7538, 0.0887], ["Si", 0.4987, 0.0001, 0.0896], ["Si", 0.7561, 0.2473, 0.0882], ["Si", 0.501, 0.4979, 0.0899], ["Si", 0.7539, 0.7439, 0.0922], ["Si", 0.1353, 0.3742, 0.0455], ["Si", 0.3775, 0.1263, 0.0428], ["Si", 0.1237, 0.8804, 0.0414], ["Si", 0.3705, 0.6235, 0.046], ["Si", 0.626, 0.3676, 0.0444], ["Si", 0.8848, 0.1325, 0.0392], ["Si", 0.6297, 0.8701, 0.0496], ["Si", 0.873, 0.6205, 0.0441], ["Si", 0.0314, 0.2531, 0.9931], ["Si", 0.2292, 0.0311, 0.9971], ["Si", 0.9764, 0.7662, 0.0001], ["Si", 0.2806, 0.4733, 0.9987], ["Si", 0.4901, 0.2625, 0.9961], ["Si", 0.7714, 0.9727, 0.0054], ["Si", 0.5157, 0.7324, 0.0056], ["Si", 0.7208, 0.517, 0.0002], ["O", 0.1415, 0.9946, 0.6071], ["O", 0.8694, 0.3828, 0.4708], ["O", 0.188, 0.7824, 0.8717], ["O", 0.8057, 0.1972, 0.8097], ["O", 0.4216, 0.5078, 0.8048], ["O", 0.5756, 0.6263, 0.7453], ["Hf", 0.6152, 0.7161, 0.6216], ["O", 0.247, 0.3978, 0.8385], ["O", 0.761, 0.976, 0.8756], ["O", 0.0038, 0.3384, 0.9495], ["Hf", 0.5506, 0.5919, 0.9134], ["O", 0.6783, 0.5516, 0.6588], ["Lu", 0.7698, 0.6526, 0.7145], ["O", 0.1501, 0.0693, 0.7677], ["O", 0.5804, 0.9995, 0.501], ["Lu", 0.2493, 0.5971, 0.8369], ["Hf", 0.7179, 0.3146, 0.8519], ["O", 0.3876, 0.8812, 0.4654], ["Hf", 0.2071, 0.097, 0.8966], ["Lu", 0.1604, 0.272, 0.7889], ["Lu", 0.4301, 0.4882, 0.7335], ["O", 0.1699, 0.5026, 0.5577], ["O", 0.3588, 0.9142, 0.6906], ["O", 0.2261, 0.7377, 0.4979], ["O", 0.7951, 0.6664, 0.7868], ["O", 0.7201, 0.2223, 0.5], ["O", 0.4426, 0.475, 0.4926], ["O", 0.5237, 0.0328, 0.6242], ["O", 0.525, 0.0687, 0.7542], ["Lu", 0.1777, 0.1201, 0.5509], ["O", 0.4969, 0.3053, 0.5737], ["O", 0.7566, 0.2011, 0.698], ["O", 0.6543, 0.8093, 0.6803], ["O", 0.6881, 0.0084, 0.9645], ["O", 0.2891, 0.9937, 0.8535], ["O", 0.8221, 0.4639, 0.8527], ["Lu", 0.623, 0.5623, 0.8095], ["Hf", 0.4207, 0.3262, 0.8392], ["Lu", 0.3213, 0.0677, 0.7317], ["O", 0.3956, 0.6436, 0.8858], ["O", 0.223, 0.5048, 0.9515], ["O", 0.8941, 0.7022, 0.8739], ["Hf", 0.4749, 0.0012, 0.8168], ["O", 0.1251, 0.6852, 0.7914], ["Lu", 0.3427, 0.942, 0.6209], ["O", 0.1688, 0.4902, 0.6485], ["O", 0.9731, 0.9056, 0.8325], ["O", 0.4384, 0.7553, 0.6178], ["Lu", 0.048, 0.1174, 0.6472], ["Lu", 0.5294, 0.1163, 0.5611], ["O", 0.9644, 0.677, 0.6887], ["Hf", 0.5691, 0.4292, 0.6166], ["Lu", 0.7584, 0.8178, 0.8357], ["Lu", 0.0028, 0.8067, 0.637], ["O", 0.2497, 0.3875, 0.7263], ["O", 0.2677, 0.2621, 0.5038], ["Hf", 0.0235, 0.8233, 0.8931], ["O", 0.1808, 0.746, 0.6111], ["Hf", 0.6318, 0.0814, 0.9088], ["O", 0.6391, 0.5753, 0.5763], ["O", 0.3199, 0.2441, 0.8954], ["Lu", 0.3415, 0.4048, 0.5443], ["Lu", 0.9604, 0.5725, 0.8114], ["O", 0.8733, 0.8713, 0.9885], ["Lu", 0.3009, 0.3248, 0.6601], ["Lu", 0.9141, 0.5397, 0.9142], ["Lu", 0.6678, 0.1961, 0.7596], ["Lu", 0.4851, 0.8092, 0.7308], ["Lu", 0.0567, 0.4962, 0.7109], ["O", 0.0893, 0.2041, 0.8602], ["O", 0.9394, 0.9858, 0.5011], ["O", 0.0034, 0.2122, 0.5821], ["O", 0.0422, 0.0004, 0.9098], ["O", 0.6438, 0.6786, 0.8703], ["O", 0.2232, 0.283, 0.5941], ["O", 0.1222, 0.1153, 0.473], ["O", 0.5624, 0.4329, 0.8767], ["O", 0.6292, 0.6125, 0.4651], ["O", 0.3548, 0.6455, 0.7015], ["Hf", 0.0695, 0.3949, 0.5979], ["O", 0.9377, 0.7211, 0.5785], ["O", 0.012, 0.7097, 0.9515], ["O", 0.3577, 0.2102, 0.7936], ["O", 0.0397, 0.4236, 0.776], ["O", 0.6141, 0.3631, 0.7917], ["O", 0.3965, 0.3796, 0.987], ["O", 0.3507, 0.0455, 0.5587], ["O", 0.9054, 0.4423, 0.5725], ["O", 0.56, 0.1769, 0.8487], ["O", 0.5406, 0.2036, 0.9513], ["O", 0.3538, 0.8969, 0.7796], ["Lu", 0.7125, 0.9964, 0.641], ["O", 0.7396, 0.0841, 0.577], ["Lu", 0.8225, 0.2587, 0.5588], ["O", 0.9816, 0.5792, 0.4975], ["Lu", 0.159, 0.8895, 0.8007], ["O", 0.1418, 0.1493, 0.9767], ["O", 0.6048, 0.6144, 0.9887], ["O", 0.5103, 0.9542, 0.8829], ["O", 0.7476, 0.4946, 0.9479], ["O", 0.4765, 0.7644, 0.9551], ["Lu", 0.9135, 0.0915, 0.8598], ["Hf", 0.3008, 0.6339, 0.6389], ["Hf", 0.808, 0.3573, 0.6732], ["O", 0.9877, 0.3345, 0.6618], ["O", 0.2802, 0.9784, 0.9491], ["O", 0.8465, 0.4709, 0.7215], ["O", 0.7207, 0.3217, 0.6153], ["O", 0.7771, 0.207, 0.8995], ["O", 0.3943, 0.502, 0.6083], ["Lu", 0.1618, 0.3757, 0.9028], ["O", 0.7101, 0.8421, 0.5904], ["O", 0.5921, 0.8672, 0.7987], ["Lu", 0.8173, 0.6053, 0.5438], ["O", 0.7784, 0.7618, 0.4969], ["Lu", 0.7625, 0.9404, 0.5277], ["Lu", 0.3645, 0.8391, 0.9042], ["Lu", 0.106, 0.6766, 0.5433], ["O", 0.0736, 0.5289, 0.872], ["O", 0.9124, 0.9769, 0.655], ["O", 0.4907, 0.3719, 0.6767], ["O", 0.2311, 0.1516, 0.6765]]}, "structure_after_r2scan": {"lattice_angstrom": [[10.88, 0.0, 0.0], [0.0, 10.88, 0.0], [0.0, 0.0, 30.151]], "sites_fractional": [["Si", 0.007, 0.021, 0.4536], ["Si", 0.2274, 0.2216, 0.4522], ["Si", 0.9638, 0.4928, 0.451], ["Si", 0.2782, 0.7829, 0.4511], ["Si", 0.4979, 0.976, 0.4554], ["Si", 0.7664, 0.2753, 0.4515], ["Si", 0.5143, 0.5217, 0.4494], ["Si", 0.7229, 0.7228, 0.447], ["Si", 0.1227, 0.379, 0.4118], ["Si", 0.3809, 0.1218, 0.4104], ["Si", 0.1224, 0.8796, 0.4089], ["Si", 0.3759, 0.6338, 0.406], ["Si", 0.6204, 0.3754, 0.4066], ["Si", 0.8746, 0.1323, 0.4069], ["Si", 0.6245, 0.8742, 0.4049], ["Si", 0.8687, 0.6249, 0.4017], ["Si", 0.0026, 0.2547, 0.3617], ["Si", 0.251, 0.0012, 0.3623], ["Si", 0.0022, 0.7525, 0.3614], ["Si", 0.2497, 0.5009, 0.3632], ["Si", 0.4983, 0.2479, 0.362], ["Si", 0.7524, 0.0019, 0.3616], ["Si", 0.5, 0.7514, 0.3593], ["Si", 0.7451, 0.4961, 0.3592], ["Si", 0.125, 0.125, 0.3157], ["Si", 0.375, 0.375, 0.3157], ["Si", 0.125, 0.625, 0.3157], ["Si", 0.375, 0.875, 0.3157], ["Si", 0.625, 0.125, 0.3157], ["Si", 0.875, 0.375, 0.3157], ["Si", 0.625, 0.625, 0.3157], ["Si", 0.875, 0.875, 0.3157], ["Si", 0.0, 0.0, 0.2706], ["Si", 0.25, 0.25, 0.2706], ["Si", 0.0, 0.5, 0.2706], ["Si", 0.25, 0.75, 0.2706], ["Si", 0.5, 0.0, 0.2706], ["Si", 0.75, 0.25, 0.2706], ["Si", 0.5, 0.5, 0.2706], ["Si", 0.75, 0.75, 0.2706], ["Si", 0.125, 0.375, 0.2255], ["Si", 0.375, 0.125, 0.2255], ["Si", 0.125, 0.875, 0.2255], ["Si", 0.375, 0.625, 0.2255], ["Si", 0.625, 0.375, 0.2255], ["Si", 0.875, 0.125, 0.2255], ["Si", 0.625, 0.875, 0.2255], ["Si", 0.875, 0.625, 0.2255], ["Si", 0.0, 0.25, 0.1804], ["Si", 0.25, 0.0, 0.1804], ["Si", 0.0, 0.75, 0.1804], ["Si", 0.25, 0.5, 0.1804], ["Si", 0.5, 0.25, 0.1804], ["Si", 0.75, 0.0, 0.1804], ["Si", 0.5, 0.75, 0.1804], ["Si", 0.75, 0.5, 0.1804], ["Si", 0.125, 0.125, 0.1353], ["Si", 0.375, 0.375, 0.1353], ["Si", 0.125, 0.625, 0.1353], ["Si", 0.375, 0.875, 0.1353], ["Si", 0.625, 0.125, 0.1353], ["Si", 0.875, 0.375, 0.1353], ["Si", 0.625, 0.625, 0.1353], ["Si", 0.875, 0.875, 0.1353], ["Si", 0.9997, 0.0035, 0.0887], ["Si", 0.2534, 0.2467, 0.0907], ["Si", 0.0013, 0.4985, 0.0888], ["Si", 0.2464, 0.7531, 0.089], ["Si", 0.499, 0.9999, 0.0899], ["Si", 0.7549, 0.2484, 0.0882], ["Si", 0.5008, 0.4988, 0.0897], ["Si", 0.7523, 0.7442, 0.0918], ["Si", 0.1345, 0.3752, 0.0457], ["Si", 0.3786, 0.1262, 0.0428], ["Si", 0.1215, 0.8775, 0.0415], ["Si", 0.3702, 0.6249, 0.0454], ["Si", 0.6248, 0.3686, 0.0436], ["Si", 0.8837, 0.1318, 0.0398], ["Si", 0.6272, 0.8696, 0.049], ["Si", 0.8708, 0.6203, 0.0431], ["Si", 0.0328, 0.2493, 0.9948], ["Si", 0.2303, 0.0268, 0.999], ["Si", 0.9706, 0.7693, 0.9997], ["Si", 0.2782, 0.4756, 0.999], ["Si", 0.4863, 0.2658, 0.9957], ["Si", 0.7688, 0.9745, 0.0061], ["Si", 0.5142, 0.7333, 0.0042], ["Si", 0.7186, 0.5174, 0.9989], ["O", 0.1276, 0.9784, 0.6026], ["O", 0.8677, 0.3827, 0.4673], ["O", 0.1812, 0.7861, 0.8714], ["O", 0.8098, 0.1995, 0.8116], ["O", 0.4182, 0.4997, 0.8034], ["O", 0.553, 0.6514, 0.748], ["Hf", 0.5983, 0.7367, 0.6233], ["O", 0.2399, 0.4048, 0.8385], ["O", 0.764, 0.9756, 0.8808], ["O", 0.0062, 0.3283, 0.9498], ["Hf", 0.5462, 0.602, 0.912], ["O", 0.6303, 0.5865, 0.6626], ["Lu", 0.757, 0.6649, 0.7121], ["O", 0.1481, 0.078, 0.7673], ["O", 0.577, 0.0022, 0.5014], ["Lu", 0.2446, 0.6049, 0.8349], ["Hf", 0.7174, 0.3216, 0.8515], ["O", 0.3847, 0.8819, 0.4661], ["Hf", 0.1976, 0.1074, 0.9018], ["Lu", 0.154, 0.2804, 0.7903], ["Lu", 0.4259, 0.4939, 0.7325], ["O", 0.1643, 0.4929, 0.5533], ["O", 0.3501, 0.9255, 0.7001], ["O", 0.2215, 0.7355, 0.4968], ["O", 0.7871, 0.6716, 0.7838], ["O", 0.7229, 0.2231, 0.4994], ["O", 0.4451, 0.4742, 0.4926], ["O", 0.5171, 0.0431, 0.628], ["O", 0.4987, 0.0763, 0.7527], ["Lu", 0.1742, 0.1132, 0.5468], ["O", 0.5039, 0.3116, 0.575], ["O", 0.7434, 0.1789, 0.7015], ["O", 0.653, 0.8322, 0.6819], ["O", 0.6814, 0.0159, 0.9666], ["O", 0.2736, 0.0046, 0.8572], ["O", 0.8189, 0.4735, 0.8513], ["Lu", 0.618, 0.5636, 0.8081], ["Hf", 0.4118, 0.3316, 0.8451], ["Lu", 0.3103, 0.1054, 0.7303], ["O", 0.3908, 0.647, 0.8834], ["O", 0.218, 0.512, 0.9524], ["O", 0.8903, 0.7116, 0.8709], ["Hf", 0.4523, 0.0272, 0.8213], ["O", 0.1166, 0.6953, 0.7896], ["Lu", 0.3331, 0.9659, 0.6296], ["O", 0.1504, 0.4741, 0.6471], ["O", 0.9717, 0.9168, 0.8325], ["O", 0.4174, 0.7654, 0.6255], ["Lu", 0.0465, 0.115, 0.6415], ["Lu", 0.523, 0.1186, 0.5627], ["O", 0.9501, 0.6987, 0.6859], ["Hf", 0.5666, 0.4436, 0.6187], ["Lu", 0.7539, 0.8314, 0.835], ["Lu", 0.9897, 0.818, 0.6298], ["O", 0.2726, 0.3229, 0.7285], ["O", 0.2745, 0.2544, 0.5021], ["Hf", 0.0185, 0.8318, 0.8929], ["O", 0.1565, 0.7239, 0.61], ["Hf", 0.6321, 0.0865, 0.9102], ["O", 0.6337, 0.5921, 0.5791], ["O", 0.3124, 0.2572, 0.8991], ["Lu", 0.3419, 0.4003, 0.5433], ["Lu", 0.955, 0.5815, 0.8101], ["O", 0.8687, 0.8745, 0.9863], ["Lu", 0.2973, 0.3251, 0.6568], ["Lu", 0.9073, 0.5555, 0.9128], ["Lu", 0.6617, 0.1779, 0.7653], ["Lu", 0.5, 0.8564, 0.7389], ["Lu", 0.0578, 0.5391, 0.708], ["O", 0.0851, 0.2115, 0.8618], ["O", 0.9409, 0.9871, 0.5003], ["O", 0.9965, 0.2091, 0.575], ["O", 0.0376, 0.0061, 0.9119], ["O", 0.6362, 0.6879, 0.8672], ["O", 0.2177, 0.2765, 0.5908], ["O", 0.1231, 0.1148, 0.4701], ["O", 0.56, 0.4404, 0.875], ["O", 0.6321, 0.6101, 0.4648], ["O", 0.2856, 0.6014, 0.7024], ["Hf", 0.0633, 0.3884, 0.5938], ["O", 0.9263, 0.7338, 0.5713], ["O", 0.0046, 0.7146, 0.95], ["O", 0.3517, 0.1985, 0.8049], ["O", 0.0476, 0.4424, 0.7699], ["O", 0.6297, 0.366, 0.7876], ["O", 0.3931, 0.3826, 0.9858], ["O", 0.3457, 0.0458, 0.562], ["O", 0.8999, 0.4488, 0.5703], ["O", 0.5621, 0.1885, 0.8485], ["O", 0.5354, 0.2094, 0.9499], ["O", 0.3627, 0.8823, 0.7928], ["Lu", 0.7076, 0.0112, 0.6455], ["O", 0.7294, 0.0962, 0.579], ["Lu", 0.8117, 0.2665, 0.5599], ["O", 0.9724, 0.5804, 0.4948], ["Lu", 0.1597, 0.8982, 0.8011], ["O", 0.1433, 0.1454, 0.9784], ["O", 0.6036, 0.616, 0.9867], ["O", 0.5023, 0.9672, 0.8832], ["O", 0.7465, 0.4951, 0.9462], ["O", 0.4742, 0.7647, 0.953], ["Lu", 0.9113, 0.0988, 0.8627], ["Hf", 0.288, 0.6322, 0.6379], ["Hf", 0.8159, 0.3327, 0.6783], ["O", 0.982, 0.3031, 0.6576], ["O", 0.2781, 0.9768, 0.9502], ["O", 0.8486, 0.4837, 0.7109], ["O", 0.7246, 0.3423, 0.6224], ["O", 0.7734, 0.2138, 0.8999], ["O", 0.3833, 0.5021, 0.6076], ["Lu", 0.1529, 0.3863, 0.904], ["O", 0.7048, 0.856, 0.592], ["O", 0.614, 0.9267, 0.7974], ["Lu", 0.8055, 0.6121, 0.5414], ["O", 0.7696, 0.7716, 0.4955], ["Lu", 0.7624, 0.9468, 0.5295], ["Lu", 0.3578, 0.8447, 0.903], ["Lu", 0.0983, 0.6697, 0.5405], ["O", 0.0672, 0.5364, 0.8704], ["O", 0.9066, 0.9876, 0.6528], ["O", 0.484, 0.3805, 0.6757], ["O", 0.2432, 0.1346, 0.6641]]}, "definitions": "The barrier for holes is the channel's valence edge less the insulator's, and that for electrons is the insulator's conduction edge less the channel's. By our own rule, the glass's valence edge passes over one filled level for every 20 anions, which in oxides usually puts it 0.2 to 0.7 eV under the highest, and with nitrogen can put it further. Its conduction edge passes over up to as many empty levels that are spread over fewer than ten atoms.", "run_times": ["r²SCAN and HSE06 on the channel's crystal in our DFT code (8 atoms): 26 s on 16 vCPUs (Intel Xeon).", "melt, quench and vibrations of the glass with PET-MAD, 6 runs (98 atoms): 1,496 to 2,487 s each on 4 vCPUs (AMD EPYC, Intel Xeon).", "r²SCAN relaxation of the glass in our DFT code, 6 runs (98 atoms): 164 to 827 s each on 16 vCPUs (AMD EPYC, Intel Xeon).", "levels of the glass in our DFT code, once with HSE06 and twice with dielectric-dependent PBE0, 6 runs (98 atoms): 479 to 1,295 s each on 16 vCPUs (AMD EPYC, Intel Xeon).", "melt and quench of the insulator on the channel with PET-MAD, 10 runs (210 atoms): 460 to 1,315 s each on 16 vCPUs (AMD EPYC, Intel Xeon).", "r²SCAN relaxation of the stack in our DFT code, 10 runs (210 atoms): 131 to 316 s each on 16 vCPUs (AMD EPYC, Intel Xeon)."]}